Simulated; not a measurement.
{"formula": "Y2PdIn", "space_group": "P4/mmm", "property": "orbital make-up of the electronic states", "method": {"name": "r²SCAN, with Löwdin's projections of the states", "program": "our DFT code", "known_error": "In our tests on 61 crystals, our DFT code and VASP agreed within 0.05 eV on a centre and 1 point on a share nine times in ten, but another choice of orbitals often changes a share by 10 to 60% of itself, and typically moves a centre by 0.1 eV, or by 0.3 for an early metal's d and 0.7 for a metal's p."}, "notes": ["Our DFT code projects the states on free atoms' orbitals, made orthogonal by Löwdin's method, and our own script averages over energy, so counts and shares are approximate.", "A shell's centre is the mean energy of the middle 80% of its filled states, over all its element's atoms, and its marks are the means around their 10% and 90% points. Its count includes its share of the bonds, so a formally empty shell has one too.", "Energies are from the Fermi level, and states are counted down to −12 eV, or −17 for Y 4d, In 5s and In 5p. A shell may have gaps between its marks, so its centre is a mean and needn't be a level. Weight in a distant band can pull a mark far out, and the centre too.", "Densities of states are of both spins, and are converged to about 5%, except beside narrow peaks and in dips. Those at the Fermi level are averaged over about 0.1 eV, so beside a steep edge they take in its tail.", "The rest of the states lies in shells that aren't named, such as most elements' outer s, or in no orbital, as between the atoms. Most metals' empty p shells aren't projected on, so their neighbours' counts and shares take in part of that weight.", "The d shell of Y is wide enough to take in part of the neighbours' states, so its weight in the filled states and at the Fermi level can be too high.", "These states are calculated without spin–orbit coupling, which would split In 5p."], "values": {"filled_shells": {"Y 4d": {"electrons_per_atom": 2.0, "centre_eV": -2.18, "lower_mark_eV": -4.7, "upper_mark_eV": -0.4}, "Pd 4d": {"electrons_per_atom": 9.3, "centre_eV": -3.39, "lower_mark_eV": -4.0, "upper_mark_eV": -2.4}, "In 5s": {"electrons_per_atom": 1.2, "centre_eV": -5.73, "lower_mark_eV": -7.4, "upper_mark_eV": -2.8}, "In 5p": {"electrons_per_atom": 2.3, "centre_eV": -2.06, "lower_mark_eV": -5.2, "upper_mark_eV": -0.5}}, "states_at_the_fermi_level_per_eV_per_atom": 0.49, "mean_states_per_eV_per_atom_in_ranges_from_the_fermi_level": {"−1.5 to 0 eV": 0.55, "−0.3 to 0 eV": 0.45, "0 to 0.3 eV": 0.61, "0 to 1.5 eV": 0.75}, "shares_at_the_fermi_level_percent": {"Y 4d": 59, "In 5p": 19, "Pd 4d": 9, "In 5s": 1, "the rest": 12}, "states_at_the_fermi_level_per_eV_per_atom_of_its_element": {"Y 4d": 0.57, "Pd 4d": 0.17, "In 5s": 0.025, "In 5p": 0.38}}, "structure": {"cell": {"a": 3.543, "c": 7.662}, "sites": [["Y", "2g", 0, 0, 0.2228], ["Pd", "1c", 0.5, 0.5, 0], ["In", "1d", 0.5, 0.5, 0.5]], "relaxed_in": "r²SCAN", "starting_structure": "a calculated one from the Alexandria database"}, "ground_state": {"method": "r²SCAN", "program": "our DFT code", "energy_above_hull_meV_per_atom": 40, "magnetic_order": "none"}, "notes_on_the_results": {"notes": ["Within 1.5 eV of the Fermi level the density of states, per eV and atom and averaged over about 0.1 eV, is highest (1.10) at +0.75 eV. Within 1.5 eV of the Fermi level it is lowest (0.42) at −0.20 eV."]}, "run_times": {"this_property": ["Our DFT code, r²SCAN single point with density of states (4 atoms, 500 k-points, 3,249-point k-mesh for the density of states): 23 s on 4 vCPUs (AMD EPYC)."]}}